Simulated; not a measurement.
{"formula": "Mg6Ir2Cu", "space_group": "P-3m1", "property": "Bader charges", "method": {"name": "r²SCAN, with Bader's analysis of the density", "program": "our DFT code", "known_error": "In our tests on over 100 crystals, our DFT code's and VASP's mean charges of an element differed by 0.01 e in the median, and by about 0.3 e at most, in perchlorates, where our DFT code's match a calculation with all the electrons."}, "notes": ["Sites are numbered by element in the order of the structure's list, and are given only where an element's atoms differ by 0.05 e or more.", "A Bader charge is not an oxidation state: in a salt it's usually smaller, and in an alloy it also counts how the atoms share the space.", "Our own script averages the atoms' charges, and gives any maximum of the density on a bond between two like atoms of a non-metal or metalloid to those atoms.", "Electrons between the atoms, as in an electride, count as an atom's unless the density has a maximum there.", "The values leave out spin–orbit coupling."], "values": {"mean_charges_e": {"Mg": 1.52, "Ir": -4.01, "Cu": -1.11}, "charges_of_unlike_sites_e": {"Mg1": 1.51, "Mg2": 1.58, "Mg3": 1.48}, "mean_basin_volumes_Å3": {"Mg": 6.2, "Ir": 44.9, "Cu": 21.3}}, "structure": {"cell": {"a": 4.517, "c": 8.375}, "sites": [["Mg", "2c", 0, 0, 0.2989], ["Mg", "2d", "1/3", "2/3", 0.0924], ["Mg", "2d", "1/3", "2/3", 0.4337], ["Ir", "2d", "1/3", "2/3", 0.7604], ["Cu", "1a", 0, 0, 0]], "relaxed_in": "r²SCAN", "starting_structure": "a calculated one from the Alexandria database"}, "ground_state": {"method": "r²SCAN", "program": "our DFT code", "energy_above_hull_meV_per_atom": 61, "magnetic_order": "none"}, "run_times": {"this_property": ["Our DFT code, r²SCAN single point with Bader charges (9 atoms, 726 k-points): 12 s on 4 vCPUs (AMD EPYC)."]}}